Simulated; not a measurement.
{"formula": "Ca2ScMgO", "space_group": "P4/mmm", "property": "optical response and colour of a metal", "method": {"name": "r²SCAN", "program": "dft", "known_error": "In our tests on 21 metals, its reflectance near 633 nm missed the measured one by 4 percentage points in the median, but by 19 to 28 in copper, TiN and AuAl₂, and in an earlier test by 38 in VN."}, "notes": ["The spectrum is that of independent particles, without local fields or spin–orbit coupling. The free electrons' damping isn't calculated, but taken as 0.1 eV. The transitions between bands are smeared by 0.1 eV, and their lifetimes, which would smooth peaks and dips, are left out.", "A reflectance is a flat surface's at normal incidence, and the colour is that of its mirror reflection in daylight. They and ε are means over polarisations. The film is free-standing and has that mean ε, and the sunlight is AM1.5G. The sphere is far smaller than the wavelength, and a value for a range is a mean over photon energy. The dip is the lowest clear local minimum from 390 to 750 nm, and its place is only rough.", "The lowest plasmon is taken as the first energy at which ε₁ rises through zero with an ε₂ under 2, or under 5 if that zero is sharp. The strongest peak of energy loss can lie far higher. Over 8 eV ε₁ often grazes zero, so the plasmon can be many eV wide, and another zero could have counted. Its energy hasn't been tested against measurement."], "values": {"unscreened_plasma_energy_of_free_electrons_eV": 2.82, "least_unscreened_plasma_energy_over_polarisations_eV": 2.36, "polarisation_of_plasmon_and_onset": "along c", "lowest_plasmon_eV": 8.09, "interband_onset_eV": null, "reflectance_percent": {"450 nm": 36, "550 nm": 43, "633 nm": 44, "650 nm": 45}, "permittivity_at_633_nm": {"ε1": -1.1, "ε2": 9.4}, "dip_in_reflectance": {"wavelength_nm": 450, "reflectance_percent": 36}, "interband_ε2": {"0.5 eV": 26, "0.75 eV": 24, "1 eV": 25, "1.25 eV": 18, "1.5 eV": 13, "2 eV": 9.1, "3 eV": 8.7, "5 eV": 2.6}, "plasmonic_quality_−ε1/ε2_at_633_nm": 0.12, "colour_CIELAB": {"L*": 72, "a*": -3, "b*": 6, "C*": 7}, "sunlight_absorbed_by_an_opaque_piece_percent": 50, "daylight_through_a_10_nm_film_percent": 43, "width_of_hyperbolic_range_eV": 0.0, "absorption_of_a_small_sphere_in_water_um2_per_um3": {"400 to 700 nm": 25, "700 to 1350 nm": 11}, "mean_interband_ε2_from_800_to_2500_nm": 21}, "structure": {"cell": {"a": 5.18, "c": 4.225}, "sites": [["Ca", "2e", 0, 0.5, 0.5], ["Sc", "1a", 0, 0, 0], ["Mg", "1c", 0.5, 0.5, 0], ["O", "1b", 0, 0, 0.5]], "relaxed_in": "r²SCAN", "starting_structure": "a calculated one from the Alexandria database"}, "ground_state": {"method": "r²SCAN", "program": "dft", "energy_above_hull_meV_per_atom": 104, "magnetic_order": "none"}, "notes_on_the_results": {"notes": ["The free electrons' plasma energy is 2.82 eV (2.4 across c and 3.6 along c). The plasmon is given for light polarised along c, where the crystal conducts best. That polarisation's ε₁ first rises through zero at 1.45 eV, but with an ε₂ of 4.1 that is too damped to count as a plasmon. With such a loss a zero counts only if its width is under a fifth of its energy, and this one's width is 0.59 eV. The lowest zero that is sharp, or has little loss, is the plasmon at 8.09 eV. By axis, the lowest plasmons are: 6.54 eV (a zero at 0.46 eV is too damped) across c and none under 8 eV (a zero at 1.45 eV is too damped) along c.", "Up to 8 eV, the mean ε₂ of the transitions between bands has a local peak of 3.8 at 5.5 eV. For light polarised along c, the ε₂ of the transitions between bands is already over 1 at 0.3 eV, the lowest energy that is looked at, so no onset is given. A clear window, in which it stays under 1 just above the plasmon, is looked for only where the plasmon lies under 5 eV.", "At 633 nm, by axis, ε is −4.1 + 11i across c and 4.8 + 6.2i along c. Depending on the polarisation, it reflects 53% across c and 27% along c, a contrast of 26 points.", "Between 0.5 and 5 eV, a small sphere of it in water absorbs with its most prominent peak at 4.12 eV, where its cross-section for each volume is 106 μm² per μm³ and ε is −2.0 + 2.6i for the polarisation that absorbs most. The sphere's plasmon needs ε₁ near −3.5 and a small ε₂.", "From 6.55 eV to 8 eV, the highest that is looked at, ε₁ is negative for one polarisation and positive for another, and that is the widest of several such stretches. But to count as hyperbolic it has to be larger in size than ε₂ in both, and no such range is 0.05 eV wide. Within that stretch it comes nearest at 6.81 eV, where ε is 0.61 + 1.6i across c and −1.2 + 3.2i along c."]}, "run_times": {"this_property": ["r²SCAN single point with independent-particle optics (5 atoms, 500 k-points, 73 bands, k·p interpolation between the k-points): 20 s on 4 vCPUs (AMD EPYC)."]}}